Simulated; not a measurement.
{"formula": "Pa2O4S", "space_group": "R-3m", "property": "effective masses", "method": {"name": "r²SCAN without spin–orbit coupling or phonons, as the bare bands' conductivity masses, averaged over each edge's carriers at 300 K", "program": "The DFT code and BoltzTraP2 26.3.1"}, "notes": ["A carrier's mass is the harmonic mean over directions.", "The distance to the next band is the least at one k-point, among the states within 0.1 eV of the edge.", "In reality an actinide's 5f bands are much changed by spin–orbit coupling and by correlation, which are left out, so the figures for any edge that is made of them are only a rough guide.", "Coordinates of k are in the reciprocal axes of the conventional cell.", "The remaining notes are on the crystal's structure and ground state.", "Few compounds of Pa have been made, so a missing competing phase is likelier than usual.", "Where empty 5f levels set the gap, that in r²SCAN can be far narrower than a hybrid functional's, and we haven't tested it against measurement.", "With spin–orbit coupling a gap in r²SCAN is usually too narrow, so it needn't be nearer the real one than the gap without."], "caution": "Some of these results are doubtful; see the notes after them.", "values": {"electron_mass_mₑ": 3.6, "electron_masses_by_direction_mₑ": {"in the ab plane": 7.1, "along c": 1.8}, "electron_density_of_states_mass_mₑ": 13, "effective_density_of_conduction_states_at_300_K_per_cm3": 1.1e+21, "conduction_bottom_at": "near k = (0.18, 0.18, 0)", "distance_to_the_next_conduction_band_eV": 0.04, "hole_mass_mₑ": 0.97, "hole_masses_by_direction_mₑ": {"in the ab plane": 0.68, "along c": 5.5}, "hole_density_of_states_mass_mₑ": 2.3, "effective_density_of_valence_states_at_300_K_per_cm3": 8.5e+19, "valence_top_at": "zone-boundary point k = (0, 0, 1.5)", "distance_to_the_next_valence_band_eV": 0.0}, "structure": {"cell": {"a": 3.856, "c": 22.373}, "sites": [["Pa", "6c", 0, 0, 0.2369], ["O", "6c", 0, 0, 0.1385], ["O", "6c", 0, 0, 0.4234], ["S", "3a", 0, 0, 0]], "relaxed_in": "r²SCAN", "starting_structure": "a calculated one from the Alexandria database"}, "ground_state": {"method": "r²SCAN", "program": "dft", "energy_above_hull_meV_per_atom": 17, "magnetic_order": "none"}, "notes_on_the_results": {"notes": ["Two bands meet at the valence top, to within 5 meV.", "The remaining notes are on the crystal's structure and ground state.", "The crystal lies 17 meV per atom above another structure of this formula, one from our own calculations in space group Cmmm."], "on_the_method": {"known_error": "We have no test on bands as narrow as its electrons', whose masses depend strongly on the functional, and whose real carriers often hop as small polarons."}}, "run_times": {"this_property": ["r²SCAN single point with band energies, 7 runs (7 atoms, 100 k-points): from 6 s (bands at 2 k-points) to 22 s (bands at 320 k-points) on 4 vCPUs (Intel Xeon), summing to 1.8 min.", "BoltzTraP2, band interpolation and Boltzmann transport (7 atoms, 8 bands, 750 irreducible k-points): 42 s on 4 vCPUs (AMD EPYC).", "Together these used 9.8 vCPU-minutes."]}}